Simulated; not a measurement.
{"formula": "La8PtAs3Te4", "space_group": "R-3m", "property": "Bader charges", "method": {"name": "r²SCAN+rVV10, with Bader's analysis of the density", "program": "our DFT code", "known_error": "In our tests on over 100 crystals, our DFT code's and VASP's mean charges of an element differed by 0.01 e in the median, and by about 0.3 e at most, in perchlorates, where our DFT code's match a calculation with all the electrons."}, "notes": ["Sites are numbered by element in the order of the structure's list, and are given only where an element's atoms differ by 0.05 e or more.", "A Bader charge is not an oxidation state: in a salt it's usually smaller, and in an alloy it also counts how the atoms share the space.", "Our own script averages the atoms' charges, and gives any maximum of the density on a bond between two like atoms of a non-metal or metalloid to those atoms.", "Electrons between the atoms, as in an electride, count as an atom's unless the density has a maximum there.", "The values leave out spin–orbit coupling."], "caution": "The crystal's structure or ground state is in some doubt; see the notes after the results.", "structure": {"cell": {"a": 8.865, "c": 22.213}, "sites": [["La", "6c", 0, 0, 0.2583], ["La", "18h", 0.1633, 0.8367, 0.0737], ["Pt", "3a", 0, 0, 0], ["As", "9e", 0.5, 0, 0], ["Te", "3b", 0, 0, 0.5], ["Te", "9d", 0.5, 0, 0.5]], "relaxed_in": "r²SCAN+rVV10", "starting_structure": "a calculated one from the Alexandria database"}, "values": {"mean_charges_e": {"La": 1.59, "Pt": -2.04, "As": -1.78, "Te": -1.34}, "charges_of_unlike_sites_e": {"Te1": -1.3, "Te2": -1.35}, "mean_basin_volumes_Å3": {"La": 23.7, "Pt": 37.0, "As": 35.8, "Te": 42.6}}, "ground_state": {"method": "r²SCAN+rVV10", "program": "our DFT code", "energy_above_hull_meV_per_atom": 28, "magnetic_order": "ferromagnetic"}, "notes_on_the_results": {"notes": ["The remaining notes are on the crystal's structure and ground state.", "DFT often gives a metal weak moments that the real one lacks, so this one's may not be real."]}, "run_times": {"this_property": ["Our DFT code, r²SCAN+rVV10 single point with Bader charges (16 atoms, 432 k-points, spin-polarised): 88 s on 16 vCPUs (AMD EPYC)."]}}